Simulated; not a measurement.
{"formula": "KPO3", "space_group": "P2_1/c", "property": "point defect", "of": {"defect": "C on O's site", "site": ["O", "4e", 0.1614, 0.045, 0.1437]}, "method": {"name": "r²SCAN supercell at one k-point, searched from several starting structures in PBEsol, corrected for its size, and set against HSE06's band edges", "program": "VASP 6.6.1, with our DFT code for the band edges and the permittivity, and pydefect 0.10.1 for the correction", "known_error": "Twenty-four acceptors' levels were 0.26 eV from measured ones on average, and mostly too deep; formation energies were 0.5 eV off for Schottky and Frenkel pairs, nearly all in halides, and a like calculation of neutral oxygen vacancies was 0.8 eV off."}, "notes": ["The remaining notes are on the crystal's structure and ground state.", "The gap in r²SCAN is typically 20 to 30% too narrow, by our tests."], "caution": "Some of these results are doubtful; see the notes after them.", "values": {"host_band_gap_eV": 7.04, "stable_charges": [2, 0, -1, -2], "transition_levels": [{"charges": "+2/0", "above_valence_band_eV": 2.16, "below_conduction_band_eV": 4.88}, {"charges": "0/-1", "above_valence_band_eV": 3.15, "below_conduction_band_eV": 3.89}, {"charges": "-1/-2", "above_valence_band_eV": 5.66, "below_conduction_band_eV": 1.38}], "formation_energy_with_fermi_level_at_valence_band_top_eV": {"+2": -0.13, "+1": 2.18, "0": 4.19, "-1": 7.34, "-2": 13.0}, "formation_energy_with_fermi_level_in_mid_gap_eV": 3.82, "growth_for_these_energies": {"favours_the_defect": "most", "chemical_potentials_from_elements_at_0_K_eV": {"C": 0.0, "O": -3.39}, "in_equilibrium_with": ["elemental C", "elemental P", "solid K₅P₃O₁₀ (structure by analogy)"]}, "unpaired_electrons": {"+2": 0, "0": 0, "-1": 1, "-2": 0}, "capture_of_a_carrier": {"charge_before": 0, "captures": "electron", "zero_phonon_line_eV": 3.89, "relaxation_energy_eV": 1.97, "mean_phonon_energy_meV": 68, "huang_rhys_factor": 29.1, "classical_barrier_to_nonradiative_capture_eV": 0.47, "emission_peak_if_radiative_eV": 1.92, "emission_width_at_300_K_eV": 0.93}}, "structure": {"cell": {"a": 7.371, "b": 11.976, "c": 11.913, "beta": 114.96}, "sites": [["K", "4e", 0.0746, 0.1425, 0.4198], ["K", "4e", 0.2282, 0.082, 0.8784], ["K", "4e", 0.3056, 0.744, 0.9002], ["P", "4e", 0.2495, 0.171, 0.1769], ["P", "4e", 0.2825, 0.5715, 0.6541], ["P", "4e", 0.3914, 0.5549, 0.1638], ["O", "4e", 0.1037, 0.2379, 0.2045], ["O", "4e", 0.1526, 0.6617, 0.6644], ["O", "4e", 0.1614, 0.045, 0.1437], ["O", "4e", 0.2727, 0.5484, 0.0278], ["O", "4e", 0.2846, 0.5737, 0.2439], ["O", "4e", 0.3175, 0.2096, 0.0824], ["O", "4e", 0.36, 0.5768, 0.5576], ["O", "4e", 0.439, 0.1505, 0.3094], ["O", "4e", 0.4678, 0.5553, 0.79]], "relaxed_in": "r²SCAN", "starting_structure": "a measured one from the Crystallography Open Database"}, "ground_state": {"method": "r²SCAN", "program": "our DFT code", "energy_above_hull_meV_per_atom": 0, "magnetic_order": "none"}, "notes_on_the_results": {"notes": ["Charges from +2 to −2 were calculated, in a supercell of 120 atoms whose images lie 11.9 Å apart. There, at one mean-value k-point, away from Γ, VASP relaxed 18 defect structures with PBEsol, and then, with r²SCAN, the best at each charge that the defect held. A relaxation stops, often at its first step in the second functional, once it is predicted to gain under 4 meV more in the first or 8 meV in the second, and that gain is counted. One that runs out of steps may have up to 50 meV left. The size correction (after Kumagai and Oba) uses a static permittivity of 4.8 to 5.5 by axis. Of three sites it is on the one that is lowest at a charge of −2, by 2.92 and 3.18 eV in PBEsol. Its other charges were started only there, and on another site its levels may differ. Of the nine sites that O has, only three were calculated.", "Aligned by the mean electrostatic potential, HSE06's valence-band top lies 0.84 eV below r²SCAN's, and its conduction-band bottom 0.29 eV above r²SCAN's, whose gap is 5.90 eV with the supercell's settings. Unless it is said below, a deep level stays put while those edges move, so its depth changes by that edge's shift.", "The level (+2/0) takes more than one electron at once (negative U), and there the charge +1 lies 0.15 eV higher.", "At a charge of −2, it has 2 P at 1.67 Å, where O had 2 P at 1.63 Å, and lies 0.3 Å off the site. At a charge of −1, with one unpaired electron and 64% of the atoms' spin on one C, it has 2 P at 1.71 Å, where O had 2 P at 1.63 Å, and lies 0.3 Å off the site. At a charge of 0, it has 2 P at 1.71 to 1.75 Å, where O had 2 P at 1.63 Å, and lies 0.3 Å off the site. At a charge of +2, it has 2 O at 1.40 to 1.59 Å and 1 P at 1.76 Å, where O had 2 P at 1.63 Å (of which 1 P is now 1.87 Å away), and lies 0.5 Å off the site, and one O atom has moved 1.8 Å towards the defect's site.", "At a charge of 0 the defect can capture an electron from the conduction-band bottom, which frees 3.89 eV. The atoms then move, by 4.7 amu^½ Å in mass-weighted distance, and give 1.97 eV to phonons, so the emission peaks at 1.92 eV. Of that relaxation, 0.40 eV is the correction for the cell's size, mostly for the ions' polarisation beyond it. The motion and its forces are only those within the cell. By the forces that set off that motion, the phonons' mean energy is 68 meV, and so the Huang–Rhys factor is 29. That makes the band 0.86 eV wide at half its height in the cold, and 0.93 eV at 300 K. The two states' parabolas cross 0.47 eV up, which is the classical barrier to capture without light. Any error in HSE06's gap passes into these energies. Stiff modes rule the phonons' mean energy, so the Huang–Rhys factor is a lower bound. The electron is taken from its band's edge, though by this method it first traps itself in this crystal, by 1.57 eV, which would lower the zero-phonon line by as much. In our tests in GaN, this method's emission peaks were 0.15 to 0.9 eV too low.", "O₂ is taken as no richer than at 1000 K and 1 bar, and all else is at 0 K. With the Fermi level less than 0.07 eV above the valence-band top, or less than 0.54 eV below the conduction-band bottom, its energy is below zero, so it would form until it had pushed the Fermi level back.", "By this method, the last electron at a charge of −2 is bound hardly more deeply, if at all, than one that traps itself in the perfect crystal, which gains 1.57 eV with its self-interaction avoided. So it may belong or pass to the host, and that charge may not be stable. Only the nearest neighbours are listed, so longer bonds may be left out. HSE06 often makes so wide a gap too narrow, by a few tenths of an eV or, in the widest, by over 2 eV, so levels may lie further from one edge or both than is given, and one just inside the true gap may be missed. The edges' error also passes into the formation energies of charged states, and of those with a shallow or localised carrier.", "Another form of this crystal is 5 meV per atom lower, so this one may be unstable to a distortion that this supercell can't hold."]}, "run_times": {"this_property": ["Our DFT code, r²SCAN single point (60 atoms, 12 k-points): 10 s on 16 vCPUs (Intel Xeon).", "Our DFT code, HSE06 single point with band energies (60 atoms, 6 k-points, bands at 1 k-point): 5.4 min on 32 vCPUs (AMD EPYC).", "Our DFT code, r²SCAN single point with band energies (60 atoms, 24 k-points, bands at 4 k-points): 31 s on 16 vCPUs (Intel Xeon).", "Our DFT code, r²SCAN DFPT Γ-point phonons, permittivity and Born charges with their ground state (60 atoms, 12 k-points, further k-points of its own for the field's response): 4.8 min on 16 vCPUs (Intel Xeon).", "pydefect, finite-size charge corrections, 20 runs: 2 to 4 s each on 4 vCPUs, summing to 57 s.", "Its runs, timed or not, include those on the perfect crystal, and any on an element, but not those behind its hull of competing phases."]}}